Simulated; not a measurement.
{"formula": "K2ZrGe2O7", "space_group": "C2/c", "property": "point defect", "of": {"defect": "Al on Ge's site"}, "method": {"name": "r²SCAN supercell at one k-point, searched from several starting structures in PBEsol, relaxed in VASP, given its energies by single points in our DFT code, corrected for its size, and set against HSE06's band edges", "program": "VASP 6.6.1 for the supercells' structures, with our DFT code for their energies, our DFT code for the band edges and the permittivity, and pydefect 0.10.1 for the correction", "known_error": "Twenty-four acceptors' levels were 0.26 eV from measured ones on average, and mostly too deep, and localised holes were up to 0.8 eV too deep; formation energies were 0.5 eV off for Schottky and Frenkel pairs, nearly all in halides, and a like calculation of neutral oxygen vacancies was 0.8 eV off. All those tests but the oxygen vacancies' had VASP's energies for the supercells, and not our DFT code's. The cells weren't relaxed again in our DFT code, which would usually change the energies only slightly. A capture's relaxation and emission peak are more sensitive to that."}, "notes": ["Charges from +1 to −1 were calculated, in a supercell of 72 atoms whose images lie 9.7 Å apart. There, at one mean-value k-point, away from Γ, VASP relaxed ten defect structures with PBEsol, and then, with r²SCAN, the best at each charge that the defect held. A relaxation stops, often at its first step in the second functional, once it is predicted to gain under 4 meV more in the first or 8 meV in the second, and that gain is counted. One that runs out of steps may have up to 50 meV left. The size correction (after Kumagai and Oba) uses a static permittivity of 10.4 to 13.9 by axis.", "The remaining notes are on the crystal's structure and ground state.", "The gap in r²SCAN is typically 20 to 30% too narrow, by our tests."], "caution": "Some of these results are doubtful; see the notes after them.", "structure": {"cell": {"a": 9.992, "b": 5.56, "c": 12.964, "beta": 105.21}, "sites": [["K", "8f", 0.1502, 0.2088, 0.6795], ["Zr", "4c", 0.25, 0.25, 0], ["Ge", "8f", 0.0363, 0.2811, 0.3781], ["O", "4e", 0, 0.1391, 0.25], ["O", "8f", 0.1221, 0.4488, 0.8716], ["O", "8f", 0.1268, 0.3404, 0.1022], ["O", "8f", 0.1319, 0.0599, 0.4587]], "relaxed_in": "r²SCAN", "starting_structure": "a measured one from the Crystallography Open Database"}, "values": {"host_band_gap_eV": 5.94, "stable_charges": [0, -1], "further_charges_may_be_stable": true, "transition_levels": [{"charges": "0/-1", "above_valence_band_eV": 1.87, "below_conduction_band_eV": 4.07, "kind": "hole localised at the defect"}], "formation_energy_with_fermi_level_at_valence_band_top_eV": {"0": 1.29, "-1": 3.16}, "formation_energy_with_fermi_level_in_mid_gap_eV": 0.19, "growth_for_these_energies": {"favours_the_defect": "most", "chemical_potentials_from_elements_at_0_K_eV": {"Al": -6.74, "Ge": -3.9}, "in_equilibrium_with": ["O₂ gas at 1000 K and 1 bar", "solid ZrO₂ from the Materials Project", "solid KAlO₂ from the Materials Project"]}, "unpaired_electrons": {"0": 1, "-1": 0}, "capture_of_a_carrier": {"charge_before": 0, "captures": "electron", "zero_phonon_line_eV": 4.07, "relaxation_energy_eV": 1.64, "mean_phonon_energy_meV": 51, "huang_rhys_factor": 32.3, "classical_barrier_to_nonradiative_capture_eV": 0.9, "emission_peak_if_radiative_eV": 2.43, "emission_width_at_300_K_eV": 0.78}}, "ground_state": {"method": "r²SCAN", "program": "our DFT code", "energy_above_hull_meV_per_atom": 0, "magnetic_order": "none"}, "notes_on_the_results": {"notes": ["Aligned by the mean electrostatic potential, HSE06's valence-band top lies 0.79 eV below r²SCAN's, and its conduction-band bottom 0.32 eV above r²SCAN's, whose gap is 4.83 eV with the supercell's settings. Unless it is said below, a deep level stays put while those edges move, so its depth changes by that edge's shift.", "The formation energies and levels are from single points in our DFT code with r²SCAN, at the same k-point, on the structures that VASP relaxed: the perfect cell's and the defect's at charges of +1, 0 and −1, and also as the trapped hole distorts it. The elements' energies are our DFT code's too, as the chemical potentials are. The structures, the spins, the orbitals that decide which states count and the relaxation that follows a capture are VASP's. So are r²SCAN's own gap and band edges above, and the energy by which the perfect crystal traps a carrier, which therefore compares only roughly with the energies here.", "At the level (0/−1) the hole is localised on a single O (one with 1 Al, 3 K and 1 Zr neighbours). Its energy is taken from the orbital that it empties, in the distorted cell with that orbital filled, since r²SCAN would spread it out, and moves with the valence-band top from r²SCAN to HSE06. It isn't known whether the defect can turn positive, since no starting structure put a second hole into the first one's distortion.", "At a charge of −1, it has 4 O at 1.74 to 1.77 Å, where Ge had 4 O at 1.73 to 1.79 Å. At a charge of 0 the defect has the localised hole. 84% of its orbital is on one O. The O's bond to Al, of 1.74 Å, lengthens by 0.07 Å, its bond to Zr, of 1.99 Å, lengthens by 0.35 Å, and its 3 bonds to K, of 2.89 to 3.35 Å, change by between −0.05 and +0.24 Å. The O moves 0.23 Å relative to those neighbours.", "At a charge of 0 the defect can capture an electron from the conduction-band bottom, which frees 4.07 eV. The atoms then move, by 3.6 amu^½ Å in mass-weighted distance, and give 1.64 eV to phonons, so the emission peaks at 2.43 eV. Of that relaxation, 0.42 eV is the correction for the cell's size, mostly for the ions' polarisation beyond it. The motion and its forces are only those within the cell. By the forces that set off that motion, the phonons' mean energy is 51 meV, and so the Huang–Rhys factor is 32. That makes the band 0.68 eV wide at half its height in the cold, and 0.78 eV at 300 K. The two states' parabolas cross 0.90 eV up, which is the classical barrier to capture without light. Any error in HSE06's gap passes into these energies. Stiff modes rule the phonons' mean energy, so the Huang–Rhys factor is a lower bound. The electron is taken from its band's edge, though by this method it first traps itself in this crystal, by 0.70 eV, which would lower the zero-phonon line by as much. In our tests in GaN, this method's emission peaks were 0.15 to 0.9 eV too low.", "These further numbers aren't settled. A state at a charge of +1 isn't counted, since this method can't put a further, loosely held hole on the same footing as the trapped first one. If it is counted, then by r²SCAN's own states, at +1, 0 and −1, without the trapped one, (+1/0) lies 0.87 eV above the valence-band top.", "By this method a hole also traps itself in the perfect crystal, by 1.11 eV, so no more than the rest of its depth binds it to the defect.", "O₂ is taken as no richer than at 1000 K and 1 bar, and all else is at 0 K. With the Fermi level less than 2.78 eV below the conduction-band bottom its energy is below zero, so it would form until it had pushed the Fermi level back.", "Only the nearest neighbours are listed, so longer bonds may be left out. HSE06 often makes so wide a gap too narrow, by a few tenths of an eV or, in the widest, by over 2 eV, so levels may lie further from one edge or both than is given, and one just inside the true gap may be missed. The edges' error also passes into the formation energies of charged states, and of those with a shallow or localised carrier."]}, "run_times": {"this_property": ["Our DFT code, r²SCAN single point, 6 runs: from 12 s (24 atoms, 32 k-points) to 63 s (72 atoms, 1 k-point, spin-polarised, charged cell) on 4 vCPUs, summing to 4.3 min.", "Our DFT code, HSE06 single point with band energies (24 atoms, 15 k-points, bands at 2 k-points): 73 s on 16 vCPUs (Intel Xeon).", "Our DFT code, r²SCAN single point with band energies (24 atoms, 54 k-points, bands at 4 k-points): 30 s on 4 vCPUs (Intel Xeon).", "Our DFT code, r²SCAN DFPT Γ-point phonons, permittivity and Born charges with their ground state (24 atoms, 32 k-points, further k-points of its own for the field's response): 41 s on 16 vCPUs (AMD EPYC).", "pydefect, finite-size charge corrections, 19 runs: 2 to 4 s each on 4 vCPUs, summing to 46 s.", "Our DFT code, r²SCAN single point with band energies (24 atoms, 54 k-points, bands at 13 k-points): 34 s on 4 vCPUs (Intel Xeon).", "Its runs, timed or not, include those on the perfect crystal, and any on an element, but not those behind its hull of competing phases."]}}